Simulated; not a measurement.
{"formula": "Cu2Ti0.25La0.75In", "space_group": "Fm-3m", "property": "random alloy", "of": {"alloy": "Cu2Ti1-xLaxIn", "x": 0.75}, "method": {"name": "r²SCAN on a special quasirandom cell of 64 atoms, at 0 K and without the entropy of mixing", "program": "The DFT code, and icet 4.0 for the arrangement", "known_error": "We have no test on such alloys, and in our tests on eight alloys of two metals, the mixing energy missed the measured or fitted one by 17 meV per atom on average, and by 48 in Cu–Au."}, "notes": ["The cell holds only 4 Ti atoms, so it is a rough stand-in for a random alloy.", "The distances are means over each shared site's 8 nearest atoms."], "values": {"mixing_energy_meV_per_atom": 4.9, "interaction_parameter_eV_per_shared_site": 0.105, "formation_energy_eV_per_atom": -0.255, "density_g_per_cm3": 7.82, "volume_Å3_per_atom": 19.0, "volume_above_vegards_law_percent": 1.6, "mean_nearest_neighbour_distances_Å": {"Cu–Ti": 2.61, "Cu–La": 3.04}}, "structure": {"cell": {"a": 6.724}, "sites": [["Cu", "8c", 0.25, 0.25, 0.25], [{"Ti": 0.25, "La": 0.75}, "4a", 0, 0, 0], ["In", "4b", 0.5, 0.5, 0.5]], "relaxed_in": "r²SCAN", "starting_structure": "one between the relaxed Cu2TiIn and LaCu2In, both begun in the structure of Cu2TiIn, which is a measured one from the Crystallography Open Database"}, "ground_state": {"method": "r²SCAN", "program": "dft", "energy_above_hull_meV_per_atom": 88}, "notes_on_the_results": {"notes": ["Among measured and predicted phases the hull is of LaCu5In (Pnnm), La3In5 (Cmcm), TiCu2 (Cmcm) and LaIn (I4/mmm), and lies 83 meV per atom below the end members in this structure, from which the mixing energy is taken.", "The mixing energy takes the end members on the cell's own k-points, and would be 4.9 meV per atom with them on their usual meshes. In our tests on small cells of metals, the k-points left errors of up to 4 meV per atom in the mixing energy.", "Neither end member was found to have moments, and the cell was calculated without spin. Another cell, which was started with parallel spins on Ti, gave a mixing energy of 4.9 meV per atom, at x = 0.75.", "The structure is the supercell's average, in Cu2TiIn's symmetry, and the atoms lie up to 0.66 Å from its sites. A learned potential took the relaxation's first steps, and DFT finished it.", "The formation energy is relative to fcc Cu, double hcp La, ω-Ti (lower in r²SCAN than its usual form) and tetragonal In."]}, "run_times": {"this_property": ["r²SCAN single point, 7 runs: from 2 s (4 atoms, 8×8×8 k-mesh, light settings) to 8 s (8 atoms, 256 k-points, spin-polarised, light settings) on 4 vCPUs, summing to 41 s.", "r²SCAN relaxation, 2 runs (4 atoms): 5 s (15×15×15 k-mesh, 2 steps) and 10 s (9×9×9 k-mesh, 4 steps) on 4 vCPUs (AMD EPYC).", "r²SCAN single point with band energies (4 atoms, 9×9×9 k-mesh, bands at 132 k-points): 4 s on 4 vCPUs (AMD EPYC).", "The learned potential PET-MAD, first guess at the structure, which DFT may not use (4 atoms): 10 s on 4 vCPUs (AMD EPYC).", "r²SCAN single point, 8 runs: from 4 s (4 atoms, 5×5×5 k-mesh, spin-polarised) to 10 s (8 atoms, 256 k-points, spin-polarised, light settings) on 4 vCPUs (AMD EPYC), summing to 48 s.", "r²SCAN single point, 4 runs: from 12 s (4 atoms, 1,536 k-points) to 6.0 min (64 atoms, 96 k-points) on 16 vCPUs (AMD EPYC), summing to 12 min.", "r²SCAN relaxation, 2 runs (4 atoms, 4 steps): 7 s (8×8×8 k-mesh) and 12 s (14×14×14 k-mesh) on 4 vCPUs (AMD EPYC).", "r²SCAN relaxation, 3 runs (64 atoms, 48 k-points): from 5.7 min (spin-polarised, 2 steps) to 7.6 min (5 steps) on 16 vCPUs (AMD EPYC), summing to 21 min.", "r²SCAN single point with band energies (4 atoms, 8×8×8 k-mesh, bands at 108 k-points): 6 s on 4 vCPUs (AMD EPYC).", "The learned potential PET-OMat, relaxations of the shaken end members, with the choice of their supercell (64 atoms): 24 s on 4 vCPUs (AMD EPYC).", "icet and the learned potential PET-OMat, search for a special quasirandom structure, and its relaxation to start DFT from (64 atoms): 48 s on 4 vCPUs (AMD EPYC).", "r²SCAN relaxation, unconverged (64 atoms, 48 k-points, spin-polarised, 6 steps): 16 min on 16 vCPUs (AMD EPYC).", "Together these used 13 vCPU-hours.", "Its runs, timed or not, include those on its pure end members."]}}